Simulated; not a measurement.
{"layers_of": "CN", "formula": "CN", "series": "Only the coverage changes.", "face": "tetragonal MoSi₂(112)", "about": "Part of a network of reactions for the thermal atomic layer deposition of MoSi2 on itself. The slab was cut from the crystal at rev-vdW-DF2's lattice (a = 3.215, c = 7.867 Å), and is 8.3 Å thick, with its lowest 57% of atoms held and Si outermost. In rev-vdW-DF2 it had the lowest surface energy of 19 endings of 9 low-index faces that aren't polar, each in its smallest cell, at chemical potentials midway between those of the film's equilibria with its two neighbouring solids. In rev-vdW-DF2's tests of this slab with Cl, CO and an adatom, a finer k-mesh than the energies' moved an energy of adsorption by up to 0.02 eV (1.8%), a wider cell (where the site was the same) by 0.03 eV (2.3%), and more held layers by 0.09 eV (7.4%), where the percentages are of those energies' mean size. Its outer atoms shift off their symmetric places, in patterns that lie within 0.02 eV a cell of one another. The film is taken to be this form of the crystal, though it may grow in another, or be amorphous.", "method": "Plane-wave PAW DFT in our DFT code. rev-vdW-DF2 made the structures and vibrations, from starts that learned potentials proposed, and r²SCAN+rVV10, optB88-vdW and RPBE are single points on those structures. optB88-vdW is close kin to rev-vdW-DF2, so their agreement shows little. RPBE has no dispersion, so it binds large fragments too weakly, to the slab and to each other. A star marks what is adsorbed. Energies are electronic, with no zero-point energy unless they say so. PET-MAD ran with D3 dispersion. The slab is Mo24Si60, with its lowest 48 atoms held, in a cell of 1.24 nm² by 25 Å, with a dipole correction. Its k-mesh is 2×2 shifted for structures and 3×3 for energies, which are extrapolated from a Gaussian smearing of 0.2 eV. Each energy had a search for lower electronic states. rev-vdW-DF2's also tested for a magnet, and the other methods have spin only where it found one. Each layer is the lowest that was found with every copy whole and touching the slab, and with no atom of the slab over about 1.8 Å from its site. It has to repeat with the cell, so an order that doesn't fit is missed. Copies may not come within bonding distance, of about 1.25 single bonds, except by metal, Si or B atoms, or as bare P. Nothing here tests a layer against breaking up, or against a compound of the film.", "known_errors": ["Against 9 binding energies of H, O and small molecules on Ru, Rh and Ir, derived from measurements, the mean absolute error was 0.33 eV (29% of the mean size) in rev-vdW-DF2, 0.49 (43%) in r²SCAN+rVV10, 0.33 (29%) in optB88-vdW and 0.29 (25%) in RPBE. In rev-vdW-DF2, all of them were too strong. RPBE's error is mostly that of NH₃ and two alkanes, which it binds too weakly or not at all. In rev-vdW-DF2, 7 differences between them of over 0.2 eV (0.61 on average) were 25% off, and 100% had the right sign. So rev-vdW-DF2 missed our pass mark (0.2 eV and 25%, with differences under 50% off and 85% right in sign). Trends between faces are barely tested. No measured case had a halogen, a precursor or a large ligand, or was on Mo or a compound.", "Against the 7 densest layers seen in vacuum on Ru and Rh, the mean absolute error was 0.10 of a layer (17% of the mean size) in rev-vdW-DF2, 0.14 (23%) in r²SCAN+rVV10, 0.10 (17%) in optB88-vdW and 0.08 (14%) in RPBE. Ours end where one more molecule binds by under 30 kT, partly at assumed temperatures, and Cl's and Br's were 56% and 31% too dense in rev-vdW-DF2, though slow sticking may limit the measured ones. Against 2 measured falls of binding with coverage on Ru, the mean absolute error was 0.18 eV (41% of the mean size) in rev-vdW-DF2, 0.15 (34%) in r²SCAN+rVV10, 0.18 (40%) in optB88-vdW and 0.07 (16%) in RPBE. So rev-vdW-DF2 met our pass mark (20% in the layers, and 0.2 eV and 50% in the falls). No measured case was of a large ligand, or on Mo or a compound.", "For 42 random fragments and faces, a search twice as long from another seed differed by 0.010 eV a copy on average over 216 counts (4% of their mean change with coverage), and 0.24 at worst, where no atom of the slab had moved by over 0.8 Å. Where one had, it was 0.037 eV a copy on average over 69 counts (11% of their mean change with coverage), and 0.23 at worst.", "In 54 random cases with no spin in the narrower cells, VASP's r²SCAN+rVV10 gave the changes in a copy's mean energy with coverage within 0.011 eV of this program's on average (2.4% of their mean size), and 0.05 eV at worst."], "search": "At each count the learned potential PET-MAD began 80 to 144 relaxations, of ordered and random arrangements and of changes to the lowest. Another learned potential also ranked the lowest, with short anneals. DFT relaxed up to 5 of each count, and a lower one may exist.", "reaction": "CH4(g) + NH3(g) → CN* + 3.5 H2(g)", "how_to_read": "A further copy's energy is the mean for those added since the row before. Structures have z from the clean slab's highest atom. Only the last listed copy vibrates, with everything else still, and it needn't be a typical one.", "clean_face_in_rev-vdW-DF2": {"sides_Å": [[12.86, 0.0], [-3.22, 9.64]], "repeats_of_its_smallest_cell": 6, "work_function_eV": 4.58, "highest_atoms_Å": "Si 4.80 4.79 -1.60; Si 8.02 1.57 -1.60; Si 11.23 4.79 -1.60; Si 1.59 1.57 -1.60; Si 1.59 8.00 -1.60; Si 8.01 8.00 -1.60; Mo 7.24 4.02 -1.16; Mo 10.45 0.81 -1.16; Mo 0.81 4.02 -1.16; Mo 4.02 0.81 -1.16; Mo 4.02 7.24 -1.16; Mo -2.41 7.24 -1.16; Si 6.43 6.37 -0.47; Si 9.65 3.15 -0.47; Si 0.00 6.37 -0.47; Si 3.22 3.15 -0.47; Si 3.21 9.58 -0.47; Si 9.64 9.58 -0.47; Si 5.81 2.31 0.00; Si 5.81 8.74 0.00; Si -0.62 2.31 0.00; Si -0.62 8.74 0.00; Si 2.60 5.52 0.00; Si 9.03 5.52 0.00"}, "layers": [{"copies": 1, "per_nm²": 0.8, "each_further_copy_eV": {"rev-vdW-DF2": 2.32, "r²SCAN+rVV10": 2.62, "optB88-vdW": 2.16, "RPBE": 2.51, "range": "0.46 eV, 19% of their mean size (0.46 eV without RPBE)", "signs": "agree"}, "in_rev-vdW-DF2": {"copies_by_their_bonds": {"C to 1 Si": 1}, "bonds_to_the_slab_Å": {"C–Si": "1.86"}, "mean_bader_charge_e": -0.86, "work_function_eV": 5.41, "largest_move_of_a_slab_atom_Å": 0.4, "the_last_copy's_wavenumbers_cm-1": "51 55 291 320 404 2160", "structure_Å": "C 5.56 8.93 1.97; N 5.63 8.93 3.13"}}, {"copies": 4, "per_nm²": 3.2, "each_further_copy_eV": {"rev-vdW-DF2": 2.55, "r²SCAN+rVV10": 2.85, "optB88-vdW": 2.41, "RPBE": 2.84, "range": "0.44 eV, 17% of their mean size (0.44 eV without RPBE)", "signs": "agree"}, "mean_of_all_copies_eV": {"rev-vdW-DF2": 2.5, "r²SCAN+rVV10": 2.79, "optB88-vdW": 2.34, "RPBE": 2.76}, "in_rev-vdW-DF2": {"copies_by_their_bonds": {"C to 1 Si": 3, "C to 1 Mo and 1 Si; N to 1 Si": 1}, "bonds_to_the_slab_Å": {"C–Mo": "2.05", "C–Si": "1.84 to 1.97", "N–Si": "1.87"}, "to_the_nearest_other_copy_Å": "3.23 to 4.64", "mean_bader_charge_e": -0.89, "work_function_eV": 6.88, "largest_move_of_a_slab_atom_Å": 0.3, "the_last_copy_is_bonded": "C to 1 Mo and 1 Si; N to 1 Si", "the_last_copy's_wavenumbers_cm-1": "123 353 372 396 562 1724", "structure_Å": "C 5.81 8.71 1.98; N 5.76 8.73 3.14; C 5.73 2.33 1.98; N 5.66 2.43 3.14; C 12.14 2.36 1.97; N 12.17 2.41 3.13; C 3.52 6.73 0.87; N 2.94 6.05 1.71"}}, {"copies": 6, "per_nm²": 4.8, "each_further_copy_eV": {"rev-vdW-DF2": 2.69, "r²SCAN+rVV10": 3.0, "optB88-vdW": 2.56, "RPBE": 3.05, "range": "0.49 eV, 17% of their mean size (0.44 eV without RPBE)", "signs": "agree"}, "mean_of_all_copies_eV": {"rev-vdW-DF2": 2.56, "r²SCAN+rVV10": 2.86, "optB88-vdW": 2.41, "RPBE": 2.86}, "in_rev-vdW-DF2": {"copies_by_their_bonds": {"C to 1 Si": 4, "C to 1 Mo and 1 Si; N to 1 Si": 2}, "bonds_to_the_slab_Å": {"C–Mo": "2.05", "C–Si": "1.84 to 1.97", "N–Si": "1.85"}, "to_the_nearest_other_copy_Å": "3.24 to 4.50", "mean_bader_charge_e": -0.91, "work_function_eV": 7.46, "largest_move_of_a_slab_atom_Å": 0.57, "the_last_copy_is_bonded": "C to 1 Mo and 1 Si; N to 1 Si", "the_last_copy's_wavenumbers_cm-1": "123 368 372 408 564 1716", "structure_Å": "C 5.53 8.99 1.98; N 5.60 8.88 3.14; C 5.51 2.54 1.98; N 5.50 2.59 3.14; C 11.94 2.54 1.98; N 11.93 2.59 3.14; C -0.90 8.99 1.98; N -0.82 8.88 3.13; C 3.49 6.74 0.86; N 2.84 6.15 1.72; C 9.91 6.74 0.86; N 9.27 6.15 1.72"}}, {"copies": 8, "per_nm²": 6.5, "mean_of_all_copies_eV": {"rev-vdW-DF2": 2.73, "r²SCAN+rVV10": 3.05, "optB88-vdW": 2.56, "RPBE": 3.07}, "in_rev-vdW-DF2": {"copies_by_their_bonds": {"C to 1 Si": 6, "C to 1 Mo and 1 Si; N to 1 Si": 1, "C to 1 Mo and 1 Si; N to 1 Mo": 1}, "bonds_to_the_slab_Å": {"C–Mo": "2.01 to 2.44", "C–Si": "1.83 to 2.21", "N–Mo": "2.51", "N–Si": "1.84"}, "to_the_nearest_other_copy_Å": "2.98 to 4.18", "mean_bader_charge_e": -0.83, "work_function_eV": 8.15, "largest_move_of_a_slab_atom_Å": 0.96, "the_last_copy_is_bonded": "C to 1 Si", "the_last_copy's_wavenumbers_cm-1": "74 86 270 316 430 2168", "structure_Å": "C 0.46 5.02 0.51; N 0.21 6.00 1.18; C 8.89 5.61 1.98; N 8.92 5.61 3.15; C 5.89 8.76 1.99; N 5.99 8.80 3.15; C 5.83 2.32 2.00; N 5.85 2.44 3.17; C 3.22 6.20 0.97; N 3.36 7.32 1.34; C -1.08 8.95 2.07; N -1.06 8.76 3.22; C 11.85 2.42 1.98; N 11.66 2.46 3.13; C 2.47 2.57 2.00; N 2.21 2.69 3.13"}}, {"copies": 10, "per_nm²": 8.1, "mean_of_all_copies_eV": {"rev-vdW-DF2": 2.72, "r²SCAN+rVV10": 3.03, "optB88-vdW": 2.58, "RPBE": 3.2}, "in_rev-vdW-DF2": {"copies_by_their_bonds": {"C to 1 Si": 5, "C to 1 Mo and 1 Si; N to 1 Si": 2, "C to 1 Mo and 1 Si; N to 1 Mo and 1 Si": 1, "C to 1 Mo and 2 Si; N to 2 Si": 1, "C to 1 Mo and 3 Si; N to 1 Mo and 1 Si": 1}, "bonds_to_the_slab_Å": {"C–Mo": "1.99 to 2.58", "C–Si": "1.83 to 2.20", "N–Mo": "2.27 to 2.50", "N–Si": "1.77 to 1.89"}, "to_the_nearest_other_copy_Å": "2.79 to 3.34", "mean_bader_charge_e": -1.25, "work_function_eV": 7.57, "largest_move_of_a_slab_atom_Å": 0.96, "the_last_copy_is_bonded": "C to 1 Mo and 3 Si; N to 1 Mo and 1 Si", "the_last_copy's_wavenumbers_cm-1": "344 418 460 558 615 1160", "structure_Å": "C 6.61 3.00 1.12; N 7.40 3.84 1.43; C 5.87 8.88 2.02; N 5.73 9.06 3.16; C -0.38 2.17 2.03; N -0.47 2.26 3.19; C 11.24 5.08 -0.13; N 10.31 4.31 0.64; C 2.46 9.11 2.05; N 2.14 9.26 3.16; C 9.44 7.08 0.63; N 8.86 6.54 1.57; C 3.63 1.76 0.56; N 3.28 2.67 1.28; C -1.05 8.91 1.98; N -1.41 9.03 3.08; C 2.17 5.81 2.10; N 2.10 5.69 3.26; C 4.10 5.20 -0.06; N 4.90 6.04 0.65"}}, {"copies": 12, "per_nm²": 9.7, "mean_of_all_copies_eV": {"rev-vdW-DF2": 2.77, "r²SCAN+rVV10": 3.08, "optB88-vdW": 2.61, "RPBE": 3.28}, "in_rev-vdW-DF2": {"copies_by_their_bonds": {"C to 1 Si": 5, "C to 1 Mo and 1 Si": 1, "C to 1 Mo and 2 Si; N to 2 Si": 1, "C to 1 Mo; N to 1 Si": 1, "C to 2 Si": 1, "C to 1 Mo and 1 Si; N to 1 Si": 1, "C to 1 Mo and 1 Si; N to 1 Mo and 1 Si": 1, "C to 1 Mo and 2 Si; N to 1 Mo and 1 Si": 1}, "bonds_to_the_slab_Å": {"C–Mo": "1.99 to 2.52", "C–Si": "1.83 to 2.24", "N–Mo": "2.25 to 2.51", "N–Si": "1.76 to 1.85"}, "to_the_nearest_other_copy_Å": "2.75 to 3.30", "mean_bader_charge_e": -1.17, "work_function_eV": 7.7, "largest_move_of_a_slab_atom_Å": 1.42, "the_last_copy_is_bonded": "C to 1 Si", "the_last_copy's_wavenumbers_cm-1": "64 79 262 309 436 2172", "structure_Å": "C 9.68 1.40 0.78; N 9.18 1.84 1.77; C -0.93 6.29 2.53; N -1.16 6.06 3.65; C 11.21 5.12 -0.05; N 10.27 4.29 0.62; C 3.61 1.83 0.50; N 3.24 2.66 1.31; C 2.21 5.67 1.84; N 2.53 5.25 2.89; C 5.95 8.49 2.02; N 5.90 8.34 3.18; C 9.38 7.05 0.64; N 8.77 6.52 1.55; C 6.48 3.05 1.09; N 7.22 3.94 1.43; C 4.14 5.09 -0.09; N 4.88 5.99 0.59; C 2.40 8.97 2.03; N 2.05 8.86 3.14; C -1.16 9.34 1.99; N -1.43 9.62 3.09; C 12.52 2.31 2.05; N 12.44 2.52 3.19"}}, {"copies": 14, "per_nm²": 11.3, "mean_of_all_copies_eV": {"rev-vdW-DF2": 2.81, "r²SCAN+rVV10": 3.15, "optB88-vdW": 2.68, "RPBE": 3.4}, "in_rev-vdW-DF2": {"copies_by_their_bonds": {"C to 1 Si": 5, "C to 1 Mo and 2 Si; N to 1 Mo and 1 Si": 2, "C to 1 Mo and 1 Si": 1, "C to 1 Mo and 1 Si; N to 1 Si": 1, "C to 1 Mo and 2 Si": 1, "C to 1 Mo and 2 Si; N to 2 Si": 1, "C to 3 Mo and 2 Si; N to 1 Mo and 2 Si": 1, "C to 2 Si; N to 1 Si": 1, "C to 1 Mo and 2 Si; N to 1 Mo and 2 Si": 1}, "bonds_to_the_slab_Å": {"C–Mo": "2.12 to 2.54", "C–Si": "1.81 to 2.37", "N–Mo": "2.21 to 2.31", "N–Si": "1.74 to 1.92"}, "to_the_nearest_other_copy_Å": "2.71 to 3.00", "copies_under_a_slab_atom": 3, "mean_bader_charge_e": -1.51, "work_function_eV": 7.58, "largest_move_of_a_slab_atom_Å": 1.47, "the_last_copy_is_bonded": "C to 1 Si", "the_last_copy's_wavenumbers_cm-1": "66 102 290 350 429 2165", "structure_Å": "C 3.65 0.89 1.08; N 3.38 0.86 2.23; C 1.76 5.05 2.93; N 1.53 4.52 3.94; C 0.88 2.34 0.15; N 1.82 3.24 0.57; C 2.93 8.20 0.65; N 2.41 7.61 1.62; C 9.67 7.53 0.91; N 9.40 7.86 2.02; C 11.69 4.17 -0.06; N 10.98 3.06 0.47; C 12.27 1.81 2.91; N 12.41 1.69 4.06; C 1.50 6.44 -1.16; N 0.97 5.90 0.08; C 2.64 -1.84 1.73; N 2.64 -2.95 2.17; C 10.66 -0.65 0.08; N 11.66 0.32 0.38; C 5.71 2.82 2.04; N 5.65 3.24 3.13; C 8.60 0.29 1.97; N 8.44 0.82 3.00; C 3.79 5.35 0.46; N 4.90 6.04 0.73; C 8.97 4.98 1.98; N 9.31 4.45 2.96"}}, {"copies": 16, "per_nm²": 12.9, "mean_of_all_copies_eV": {"rev-vdW-DF2": 2.87, "r²SCAN+rVV10": 3.21, "optB88-vdW": 2.72, "RPBE": 3.48}, "in_rev-vdW-DF2": {"copies_by_their_bonds": {"C to 1 Si": 5, "C to 1 Mo and 1 Si": 2, "C to 1 Mo and 2 Si; N to 1 Mo and 2 Si": 2, "C to 1 Mo and 1 Si; N to 1 Mo and 1 Si": 1, "C to 1 Mo and 1 Si; N to 1 Si": 1, "C to 3 Mo and 2 Si; N to 1 Mo and 2 Si": 1, "C to 1 Si; N to 1 Si": 1, "C to 2 Si; N to 1 Si": 1, "N to 1 Si": 1, "C to 1 Mo and 2 Si; N to 1 Mo and 1 Si": 1}, "bonds_to_the_slab_Å": {"C–Mo": "2.10 to 2.64", "C–Si": "1.82 to 2.36", "N–Mo": "2.18 to 2.40", "N–Si": "1.75 to 1.98"}, "to_the_nearest_other_copy_Å": "2.54 to 3.00", "copies_under_a_slab_atom": 3, "mean_bader_charge_e": -1.38, "work_function_eV": 7.66, "largest_move_of_a_slab_atom_Å": 1.49, "the_last_copy_is_bonded": "C to 1 Si", "the_last_copy's_wavenumbers_cm-1": "87 142 272 371 433 2152", "structure_Å": "C 4.08 0.60 1.12; N 4.16 0.44 2.29; C 5.72 8.09 2.48; N 5.60 8.00 3.63; C 1.69 5.00 2.93; N 1.48 4.38 3.90; C 0.61 2.53 0.39; N 1.73 3.10 0.66; C 3.02 8.13 0.63; N 2.40 7.56 1.57; C 9.56 7.51 0.98; N 9.12 7.74 2.06; C 11.52 4.07 -0.15; N 10.83 2.88 0.28; C 11.39 2.55 2.99; N 11.15 3.06 4.01; C 1.42 6.36 -1.16; N 0.88 5.81 0.08; C 1.36 0.27 1.87; N 0.48 0.87 2.37; C 10.55 -0.57 0.02; N 11.56 0.34 0.44; C -0.48 7.66 1.82; N -0.61 6.53 2.17; C 5.54 2.98 2.00; N 5.26 3.55 2.97; C 8.12 1.41 2.65; N 8.67 1.93 1.72; C 3.62 5.13 0.48; N 4.70 5.81 0.83; C 8.88 5.03 1.98; N 8.76 4.65 3.09"}}, {"copies": 18, "per_nm²": 14.5, "mean_of_all_copies_eV": {"rev-vdW-DF2": 2.85, "r²SCAN+rVV10": 3.2, "optB88-vdW": 2.69, "RPBE": 3.47}, "in_rev-vdW-DF2": {"copies_by_their_bonds": {"C to 1 Si": 7, "C to 1 Mo and 2 Si; N to 1 Mo and 2 Si": 3, "C to 1 Si; N to 1 Si": 3, "C to 1 Mo and 1 Si": 1, "C to 3 Mo and 2 Si; N to 1 Mo and 2 Si": 1, "C to 1 Mo": 1, "C to 1 Mo and 2 Si; N to 2 Si": 1, "C to 1 Mo and 3 Si; N to 1 Mo and 1 Si": 1}, "bonds_to_the_slab_Å": {"C–Mo": "2.09 to 2.53", "C–Si": "1.81 to 2.43", "N–Mo": "2.21 to 2.58", "N–Si": "1.74 to 2.00"}, "to_the_nearest_other_copy_Å": "2.57 to 3.08", "copies_under_a_slab_atom": 5, "mean_bader_charge_e": -1.4, "work_function_eV": 7.76, "largest_move_of_a_slab_atom_Å": 1.55, "the_last_copy_is_bonded": "C to 1 Si", "the_last_copy's_wavenumbers_cm-1": "84 134 276 350 430 2163", "structure_Å": "C 3.77 1.28 1.26; N 3.63 1.52 2.40; C 5.76 7.82 2.73; N 5.98 7.06 3.59; C 2.50 5.17 3.06; N 2.73 5.23 4.20; C 0.78 2.63 0.23; N 1.91 3.46 0.54; C 4.75 9.52 -1.16; N 4.36 8.99 0.16; C 2.75 9.11 2.38; N 3.08 9.24 3.49; C 9.79 7.57 1.26; N 9.47 7.81 2.37; C 11.57 4.21 -0.29; N 10.96 3.29 0.48; C 11.05 1.73 3.00; N 10.43 1.27 3.88; C 1.95 7.31 -0.13; N 1.23 6.16 0.39; C 1.37 0.39 1.84; N 0.66 1.17 2.34; C 10.51 -0.38 0.47; N 11.57 0.59 0.53; C -0.52 4.99 2.09; N -0.29 3.91 2.48; C -0.08 8.10 2.05; N 0.21 7.47 2.99; C 5.86 3.10 1.99; N 6.00 3.60 3.04; C 8.58 1.14 2.03; N 8.66 2.16 1.45; C 3.88 5.32 0.30; N 4.93 6.06 0.67; C 8.91 5.03 2.09; N 9.19 4.58 3.13"}}], "denser_layers": "With 19 copies PET-MAD's relaxations left no such layer: two copies came within bonding distance (22 starts); one of the slab's atoms left its site (10 starts). DFT didn't try that count. So the last row is where the search ended, and a real layer may saturate before or after it.", "unevenness": "In rev-vdW-DF2 these counts lie above patches of a thinner and a denser layer: 8 (0.56 eV a cell), 16 (0.58 eV a cell). Either the copies gather into islands, or the denser layer rebuilds the face, or the cell or the search missed a lower arrangement.", "lower_structures": ["In rev-vdW-DF2, with 8 in the cell, a start in which one of the slab's atoms left its site ended 0.48 eV a cell lower, so that layer is at best metastable.", "In rev-vdW-DF2, with 18 in the cell, a start in which two copies came within bonding distance ended 0.27 eV a cell lower, so that layer is at best metastable."], "whether_the_methods_agree_on_further_copies": {"margin_eV": 0.05, "on_each_member's_sign": {"agree": 3, "disagree": 0}, "on_each_pair's_order": {"agree": 3, "disagree": 0}}, "doubts": ["Some of these results are doubtful; see the notes after them."], "notes_on_the_results": {"doubts": ["With 8, 10, 12, 14, 16, 18 in the cell, atoms of the slab move by up to 1.6 Å, which the listed structures don't show. So those energies include a lifting of atoms or a rebuilding of the face, which wasn't searched for itself. They can lie several eV a cell above the lowest, so no further copy's energy is listed between such a row and the next."]}, "run_times": ["a search for a fragment's layers with the learned potential PET-MAD (132 atoms): 6,845 s on 16 vCPUs (AMD EPYC).", "anneals by molecular dynamics, and relaxations with a learned potential, and not DFT, 9 runs (86 to 120 atoms): 63 to 113 s each on one shared H100.", "relaxations with a learned potential, and not DFT, 9 runs (86 to 120 atoms): 1 to 2 s each on one shared H100.", "rev-vdW-DF2 relaxation of a slab in our DFT code, 39 runs (84 to 120 atoms): 23 to 319 s each on 16 vCPUs (AMD EPYC, Intel Xeon).", "rev-vdW-DF2 single point on a slab in our DFT code, with a search for lower electronic states, 11 runs (84 to 120 atoms): 16 to 496 s each on 16 vCPUs (AMD EPYC).", "r²SCAN+rVV10 single point on a slab in our DFT code, with a search for lower electronic states, 10 runs (84 to 120 atoms): 92 to 253 s each on 16 vCPUs (AMD EPYC).", "optB88-vdW single point on a slab in our DFT code, with a search for lower electronic states, 10 runs (84 to 120 atoms): 29 to 111 s each on 16 vCPUs (AMD EPYC).", "RPBE single point on a slab in our DFT code, with a search for lower electronic states, 10 runs (84 to 120 atoms): 32 to 66 s each on 16 vCPUs (AMD EPYC).", "rev-vdW-DF2 force constants of an adsorbate by finite differences in our DFT code, 9 runs (86 to 120 atoms): 198 to 325 s each on 16 vCPUs (AMD EPYC)."]}